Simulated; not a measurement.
{"formula": "CaZnIn3", "space_group": "I4mm", "property": "optical response and colour of a metal", "method": {"name": "r²SCAN", "program": "dft", "known_error": "In our tests on 21 metals, its reflectance near 633 nm missed the measured one by 4 percentage points in the median, but by 19 to 28 in copper, TiN and AuAl₂, and in an earlier test by 38 in VN."}, "notes": ["The spectrum is that of independent particles, without local fields or spin–orbit coupling. The free electrons' damping isn't calculated, but taken as 0.1 eV. The transitions between bands are smeared by 0.1 eV, and their lifetimes, which would smooth peaks and dips, are left out.", "A reflectance is a flat surface's at normal incidence, and the colour is that of its mirror reflection in daylight. They and ε are means over polarisations. The film is free-standing and has that mean ε, and the sunlight is AM1.5G. The sphere is far smaller than the wavelength, and a value for a range is a mean over photon energy. The dip is the lowest clear local minimum from 390 to 750 nm, and its place is only rough.", "The lowest plasmon is taken as the first energy at which ε₁ rises through zero with an ε₂ under 2, or under 5 if that zero is sharp. The strongest peak of energy loss can lie far higher. Over 8 eV ε₁ often grazes zero, so the plasmon can be many eV wide, and another zero could have counted. Its energy hasn't been tested against measurement."], "structure": {"cell": {"a": 4.515, "c": 12.136}, "sites": [["Ca", "2a", 0, 0, 0], ["Zn", "2a", 0, 0, 0.3977], ["In", "2a", 0, 0, 0.6094], ["In", "4b", 0, 0.5, 0.2678]], "relaxed_in": "r²SCAN", "starting_structure": "a guess, made by putting other elements into another crystal's structure, and relaxing or resizing it with learned potentials"}, "values": {"unscreened_plasma_energy_of_free_electrons_eV": 4.91, "least_unscreened_plasma_energy_over_polarisations_eV": 2.77, "polarisation_of_plasmon_and_onset": "across c", "lowest_plasmon_eV": 11.43, "interband_onset_eV": null, "reflectance_percent": {"450 nm": 73, "550 nm": 62, "633 nm": 62, "650 nm": 63}, "permittivity_at_633_nm": {"ε1": -2.8, "ε2": 31}, "dip_in_reflectance": {"wavelength_nm": 570, "reflectance_percent": 61}, "interband_ε2": {"0.5 eV": 15, "0.75 eV": 19, "1 eV": 21, "1.25 eV": 29, "1.5 eV": 31, "2 eV": 30, "3 eV": 16, "5 eV": 3.3}, "plasmonic_quality_−ε1/ε2_at_633_nm": 0.09, "colour_CIELAB": {"L*": 83, "a*": 1, "b*": -7, "C*": 7}, "sunlight_absorbed_by_an_opaque_piece_percent": 36, "daylight_through_a_10_nm_film_percent": 13, "width_of_hyperbolic_range_eV": 0.34, "absorption_of_a_small_sphere_in_water_um2_per_um3": {"400 to 700 nm": 9.2, "700 to 1350 nm": 4.1}, "mean_interband_ε2_from_800_to_2500_nm": 24}, "ground_state": {"method": "r²SCAN", "program": "dft", "energy_above_hull_meV_per_atom": 26, "magnetic_order": "none"}, "notes_on_the_results": {"notes": ["The free electrons' plasma energy is 4.91 eV (5.7 across c and 2.8 along c). The plasmon is given for light polarised across c, where the crystal conducts best. That polarisation's ε₁ first rises through zero at 1.24 eV, but with an ε₂ of 16 that is too damped to count as a plasmon. The lowest zero that is sharp, or has little loss, is the plasmon at 11.43 eV.", "Up to 8 eV, the mean ε₂ of the transitions between bands has a local peak of 44 at 1.7 eV. For light polarised across c, the ε₂ of the transitions between bands is already over 1 at 0.3 eV, the lowest energy that is looked at, so no onset is given. A clear window, in which it stays under 1 just above the plasmon, is looked for only where the plasmon lies under 5 eV.", "At 633 nm, by axis, ε is −5.0 + 29i across c and 1.4 + 34i along c.", "Between 0.5 and 5 eV, a small sphere of it in water absorbs with its most prominent peak at 1.25 eV, where its cross-section for each volume is 5.8 μm² per μm³ and ε is 0.39 + 16i for the polarisation that absorbs most. By 5 eV that cross-section has risen further, to 114. The sphere's plasmon needs ε₁ near −3.5 and a small ε₂.", "From 0.53 eV to 0.87 eV the crystal is hyperbolic: ε₁ is negative for one polarisation and positive for another, and in both larger in size than ε₂. The loss matters least at 0.67 eV, where ε is −50 + 32i across c and 27 + 17i along c. Its lower end is set by the positive ε₁, and just beyond it ε is 16 + 17i along c. Its upper end is set by the negative ε₁, and just beyond it ε is −24 + 24i across c."]}, "run_times": {"this_property": ["r²SCAN single point with independent-particle optics (5 atoms, 512 k-points, 71 bands, k·p interpolation between the k-points): 63 s on 4 vCPUs (Intel Xeon)."]}}